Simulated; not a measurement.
{"formula": "TiAu", "space_group": "P4/nmm", "property": "relaxed structure and ground state", "method": {"name": "r²SCAN", "program": "ABINIT 10.8.3", "in_general": "The crystal is relaxed with density functional theory in ABINIT, a plane-wave PAW code, using r²SCAN, a meta-GGA functional, with spin. DFT starts from a learned potential's guess (PET-MAD or PET-OMat) where that lies near the starting structure, and from the starting structure too where the guess goes far. A few collinear magnetic orders are tried wherever a moment survives, and the relaxation keeps the starting symmetry unless such an order lowers it. All this is at 0 K, for perfectly ordered crystals, without zero-point energy, spin–orbit coupling, a Hubbard U or long-range dispersion forces. ABINIT's PAW files are the JTH set, which was made with PBE."}, "values": {"volume_Å3_per_atom": 16.92, "density_g_per_cm3": 12.01, "formation_energy_eV_per_atom": -0.473, "band_gap_eV": 0.0, "magnetic_order": "none"}, "structure": {"origin_choice": 2, "cell": {"a": 3.332, "c": 6.097}, "sites": [["Ti", "2c", 0.25, 0.25, 0.1361], ["Au", "2c", 0.25, 0.25, 0.6398]], "relaxed_in": "r²SCAN", "starting_structure": "a calculated one from the Materials Project", "before_relaxation": {"space_group": "P4/nmm", "origin_choice": 2, "cell": {"a": 3.322, "c": 6.103}, "sites": [["Ti", "2c", 0.25, 0.25, 0.1355], ["Au", "2c", 0.25, 0.25, 0.6397]]}}, "notes_on_the_results": {"notes": ["Relaxed TiAu: space group P4/nmm, 4 atoms in the primitive cell, 16.92 Å³ per atom, 12.01 g/cm³", "Neighbours: Ti has 6 Au (4 at 2.72, 1 at 3.03 and 1 at 3.07 Å) and 8 Ti (4 at 2.88 and 4 at 3.33 Å). Au has 6 Ti (4 at 2.72, 1 at 3.03 and 1 at 3.07 Å) and 4 Au at 2.91 Å.", "Formation energy: −0.473 eV per atom, from ω-Ti (space group P6/mmm, lower in r²SCAN than its usual form) and fcc Au (space group Fm-3m).", "Magnetism: no moments. No lower state came from starting with parallel spins.", "Band gap (r²SCAN): none, so it is a metal. The density of states at the Fermi level, averaged over about 0.1 eV, is 0.50 per eV per atom."]}, "run_times": {"this_calculation": ["ABINIT, r²SCAN single point, 3 runs (4 atoms, light settings): from 56 s (384 k-points) to 2.0 min (384 k-points, spin-polarised) on 16 vCPUs (AMD EPYC), summing to 4.0 min.", "The learned potential PET-OMat, finite-difference Hessian to precondition DFT's relaxation, 2 runs (4 atoms): 8 to 10 s each on 4 vCPUs (AMD EPYC).", "ABINIT, r²SCAN relaxation, 2 runs (4 atoms): 2.2 min (294 k-points, 3 steps) and 3.1 min (1,536 k-points, 2 steps) on 16 vCPUs (AMD EPYC).", "ABINIT, r²SCAN single point with band energies (4 atoms, 648 k-points, bands at 165 k-points): 1.7 min on 16 vCPUs (AMD EPYC).", "Together these used 2.9 vCPU-hours."]}}